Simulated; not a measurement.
{"material": "Dy on InGaP₂(110)", "family": "semiconductors under one contact", "design": {"semiconductor": "InGaP2", "face": "(110)", "contact": "Dy"}, "name": "Dy on InGaP₂(110)", "semiconductor": "InGaP2", "semiconductor_face": "(110)", "contact": "Dy", "contact_structure": "hcp", "contact_space_group": "P6_3/mmc", "spin": "none, so any magnetic order is left out", "terminating_element": null, "segregated_element": null, "method": "Periodic cells of alternating semiconductor and contact, each with two interfaces and its own orientation of the contact, which takes the strain. The learned potential PET-MAD chose each cell's endings and arrangement. Our DFT code then relaxed all but the semiconductor's middle in r²SCAN (PAW, 480 eV). A barrier joins r²SCAN's Fermi level to the bulk's HSE06 band edges through the electrostatic potential in that middle, with spin–orbit coupling in the valence edge. It and the interface energy are means of the cell's two interfaces. The interface energy is against the bulk semiconductor and the strained contact, whose strain energy is r²SCAN's, at the chemical potentials given, which are in the middle of any range that is left free, and against the pure element for any added atoms. What any stress in that crystal adds to their difference is taken out. The comparison with measurements doesn't test that strain energy. The interface energy with no reservoir has each cell at the potentials that favour it least, of those that the two crystals allow with the difference between the two mixed elements held as given. A relaxation has settled once its forces are under 0.12 eV/Å and the next step promises under 0.03 eV, or once they are under 0.35 eV/Å and two steps have gained under 0.03 eV.", "check_against_measurements": {"summary": "The calculated electron barriers were compared with 84 published values, for cleanly laid metals and a few silicides on 16 semiconductors, and their difference between two semiconductors under one contact was 0.42 eV off (root mean square), or 0.38 eV without two partly finished cases. Diamond, SiC, GaN and ZnO were then set aside, as their barriers had been 0.6 to 1.2 eV off in separate checks of changing the contact, and on the other eleven it was 0.30 eV off, against 0.58 eV for predicting none, with barriers that were 0.16 eV too low on average, and nearly 0.4 eV on ZnS, ZnTe and CdTe. The difference between two contacts on one III–V crystal was worse than predicting none, and so was that between two nitrides or other such compounds on Si or Ge. On Ge, counting a later comparison, six of the seven contacts that were calculated under 0.35 eV measure 0.49 to 0.60. The ordered alloys, InAs, GaSb, AlSb, AlP, BP, BAs, BeTe, CdSe, the polar faces of CdS, compound contacts on any of these but Si and Ge, hole barriers, interface energies and the effect of changing the face are unchecked.", "properties": {"electron barrier": {"bar": "missed, with an error in a change of 0.42 eV, against a bar of 0.40 and 1.50 for predicting no change, once two partly finished cases are counted", "least_change_taken_as_resolved": "0.45 eV"}}, "failed": {"a barrier's change between two contacts on one III–V crystal": "an error in a change of 0.22 eV, against a bar of 0.40 and 0.17 for predicting no change", "a barrier's change between two nitrides or other such compounds on Si or Ge": "an error in a change of 0.36 eV, against a bar of 0.40 and 0.26 for predicting no change"}}, "notes": ["the 4f electrons of Dy are held in the core, as for a trivalent atom", "every interface is clean and at 0 K; the search lets the outer 3 to 4 Å of each crystal mix, which for a reactive metal can take up most or all of the contact, as that may be only 11 Å thick", "the search is short and can miss the lowest arrangement, and the barriers have no image lowering or band bending", "the k-mesh is shifted to leave out the zone's centre, so states at a band's very edge aren't sampled; a negative barrier means that the Fermi level lies in the band, and its size is rough", "VASP supplied the band edges' small steps from the k-mesh to the true extrema, and the spin–orbit shift", "the learned potential was given Y in place of Dy", "the two mixed elements' chemical potentials differ as the energies of formation of InP and GaP do, or as nearly as the contact allows", "InGaP₂ is an ordered crystal, which stands for the alloy with equal parts"], "caution": "Some of these results are doubtful; see the notes after them.", "electron_barrier_eV": 1.1, "hole_barrier_eV": 0.64, "hse06_band_gap_eV": 1.73, "interface_energy_J_per_m2": -4.87, "interface_energy_with_no_reservoir_J_per_m2": -4.38, "values_are": "means over the cells", "cells_without_a_result": 0, "barrier_standard_error_eV": 0.47, "barrier_standard_error_is": "from the difference between a cell's two interfaces", "chemical_potentials_against_the_elements_eV": {"In": -0.35, "Ga": -0.64, "P": -0.35, "Dy": 0.0}, "cells": [{"contact_face": "(10-11)", "contact_strains_percent": [5.1, -6.6], "area_angstrom2": 45.7, "formula": "Dy20Ga11In10P29", "electron_barrier_eV": 1.1, "hole_barrier_eV": 0.64, "interface_energy_J_per_m2": -4.87, "rough_electron_barriers_at_the_semiconductors_upper_and_lower_faces_from_the_field_in_its_middle_eV": [1.57, 0.62], "depth_of_the_deepest_atom_whose_bonding_differs_from_the_bulks_angstrom": 3.9, "k_mesh": [4, 4, 1], "largest_force_eV_per_angstrom": 0.092, "relaxation_settled": true, "thickest_mixed_layer_angstrom": 5.4, "contact_atoms": 20, "contact_atoms_over_3.6_angstrom_from_the_semiconductors": 0, "structure_from_the_learned_potential": {"lattice_angstrom": [[4.002, 5.714, 0.0], [-4.002, 5.714, 0.0], [1.899, -0.102, 37.068]], "species": ["Dy", "Dy", "P", "Dy", "Dy", "P", "Dy", "P", "P", "Dy", "P", "Dy", "Ga", "Dy", "P", "In", "In", "P", "Ga", "P", "Ga", "P", "P", "In", "P", "In", "Ga", "P", "Ga", "P", "P", "In", "P", "In", "Ga", "P", "Ga", "P", "P", "In", "P", "In", "Ga", "P", "Ga", "P", "P", "P", "In", "In", "Ga", "Ga", "Dy", "Dy", "P", "P", "P", "P", "Dy", "Dy", "Dy", "Dy", "P", "P", "Dy", "Dy", "Dy", "Dy", "Dy", "Dy"], "cartesian_positions_angstrom": [[-1.582, 9.104, -19.105], [0.718, 7.698, -16.434], [2.748, 3.555, -15.324], [1.449, 9.782, -14.04], [2.043, 5.61, -13.52], [-0.52, 5.829, -14.566], [1.213, 1.93, -13.458], [4.712, 5.495, -11.727], [2.349, 7.965, -12.17], [0.195, 8.693, -10.579], [1.738, 3.806, -11.457], [-0.74, 4.48, -10.686], [1.772, 1.488, -10.408], [2.653, 6.081, -9.924], [-0.051, 10.093, -8.044], [-2.147, 8.474, -8.025], [-1.919, 2.868, -8.058], [0.078, 4.592, -8.043], [4.002, 5.714, -6.003], [-2.001, 7.021, -6.003], [0.0, 5.714, -6.003], [2.001, 7.021, -6.003], [0.0, 10.119, -4.002], [2.001, 2.857, -4.002], [0.0, 4.406, -4.002], [-2.001, 2.857, -4.002], [4.002, 5.714, -2.001], [-2.001, 7.021, -2.001], [0.0, 5.714, -2.001], [2.001, 7.021, -2.001], [0.0, 10.119, 0.0], [2.001, 2.857, 0.0], [0.0, 4.406, 0.0], [-2.001, 2.857, 0.0], [4.002, 5.714, 2.001], [-2.001, 7.021, 2.001], [0.0, 5.714, 2.001], [2.001, 7.021, 2.001], [0.0, 10.119, 4.002], [2.001, 2.857, 4.002], [0.0, 4.406, 4.002], [-2.001, 2.857, 4.002], [4.002, 5.714, 6.003], [-2.001, 7.021, 6.003], [0.0, 5.714, 6.003], [2.001, 7.021, 6.003], [-0.008, 10.19, 8.046], [-0.011, 4.475, 8.046], [-2.009, 8.608, 7.985], [1.991, 8.602, 7.993], [1.992, 6.735, 9.875], [-2.007, 6.751, 9.878], [-0.019, 10.185, 10.883], [0.003, 4.47, 10.885], [-0.016, 7.313, 11.274], [-0.001, 1.6, 11.275], [-2.012, 4.424, 12.901], [1.993, 4.42, 12.956], [1.991, 7.269, 13.225], [-2.01, 7.281, 13.239], [-0.051, 4.426, 14.778], [0.031, 10.144, 14.784], [0.056, 7.308, 15.397], [-0.062, 1.582, 15.384], [-2.009, 6.489, 17.115], [3.781, 9.115, 17.983], [0.018, 6.284, 20.102], [1.221, 11.544, 20.324], [-2.01, 11.73, 17.265], [-1.864, 9.433, 20.549]]}, "structure_relaxed_in_r2scan": {"lattice_angstrom": [[4.002, 5.714, 0.0], [-4.002, 5.714, 0.0], [1.856, -0.169, 36.895]], "species": ["Dy", "Dy", "P", "Dy", "Dy", "P", "Dy", "P", "P", "Dy", "P", "Dy", "Ga", "Dy", "P", "In", "In", "P", "Ga", "P", "Ga", "P", "P", "In", "P", "In", "Ga", "P", "Ga", "P", "P", "In", "P", "In", "Ga", "P", "Ga", "P", "P", "In", "P", "In", "Ga", "P", "Ga", "P", "P", "P", "In", "In", "Ga", "Ga", "Dy", "Dy", "P", "P", "P", "P", "Dy", "Dy", "Dy", "Dy", "P", "P", "Dy", "Dy", "Dy", "Dy", "Dy", "Dy"], "cartesian_positions_angstrom": [[-1.615, 9.138, -18.911], [0.685, 7.604, -16.396], [2.657, 3.451, -15.372], [1.384, 9.673, -14.041], [2.109, 5.584, -13.521], [-0.527, 5.712, -14.438], [1.386, 1.844, -13.348], [4.726, 5.392, -11.776], [2.368, 7.927, -12.161], [0.214, 8.666, -10.565], [1.762, 3.822, -11.452], [-0.727, 4.438, -10.741], [1.716, 1.496, -10.378], [2.732, 6.079, -9.966], [-0.057, 10.087, -8.054], [-2.163, 8.511, -8.015], [-1.912, 2.847, -8.064], [0.056, 4.628, -8.078], [4.002, 5.714, -6.003], [-2.001, 7.021, -6.003], [0.0, 5.714, -6.003], [2.001, 7.021, -6.003], [0.0, 10.119, -4.002], [2.001, 2.857, -4.002], [0.0, 4.406, -4.002], [-2.001, 2.857, -4.002], [4.002, 5.714, -2.001], [-2.001, 7.021, -2.001], [0.0, 5.714, -2.001], [2.001, 7.021, -2.001], [0.0, 10.119, 0.0], [2.001, 2.857, 0.0], [0.0, 4.406, 0.0], [-2.001, 2.857, 0.0], [4.002, 5.714, 2.001], [-2.001, 7.021, 2.001], [0.0, 5.714, 2.001], [2.001, 7.021, 2.001], [0.0, 10.119, 4.002], [2.001, 2.857, 4.002], [0.0, 4.406, 4.002], [-2.001, 2.857, 4.002], [4.002, 5.714, 6.003], [-2.001, 7.021, 6.003], [0.0, 5.714, 6.003], [2.001, 7.021, 6.003], [0.007, 10.201, 8.068], [0.001, 4.488, 8.068], [-1.997, 8.611, 7.994], [2.006, 8.604, 7.998], [2.021, 6.78, 9.913], [-1.985, 6.79, 9.911], [0.017, 10.201, 10.884], [0.025, 4.489, 10.885], [0.016, 7.376, 11.301], [0.023, 1.66, 11.304], [-1.975, 4.438, 12.927], [2.031, 4.429, 12.944], [2.016, 7.265, 13.188], [-1.975, 7.277, 13.178], [0.022, 4.402, 14.732], [0.053, 10.103, 14.752], [0.09, 7.269, 15.361], [-0.046, 1.584, 15.28], [-2.04, 6.68, 17.004], [3.65, 9.338, 17.986], [-0.097, 6.29, 20.183], [1.024, 11.295, 20.086], [-1.85, 11.903, 17.204], [-2.1, 9.189, 20.591]]}}], "notes_on_the_results": {"notes": ["in cell 1 the two interfaces together are rich in the semiconductor's anions, as the search could choose among a face's endings and add atoms; a real contact with fewer to draw on could have another barrier", "in cell 1 none of the contact's atoms is clear of the semiconductor's, so the Fermi level is the reacted layer's, which needn't be a metal", "a thin film of so reactive a metal may not keep the strain whose energy is taken out of the interface energy, and that strain energy is worth about 0.10 J/m², or 2% of the interface energy", "at hole barriers under 0.21 eV the Fermi level is inside r²SCAN's own valence band, whose holes may hold the barrier up", "in its cell the two crystals have mixed, so the interface isn't abrupt: the barrier there is that of the mixed layer found, and not of the contact's own crystal and face, and the interface energy includes the heat of that reaction, as far as this thin cell and short search let it go", "the search could add or remove atoms at the chemical potentials given, as if from a reservoir, and the interface energy includes what that gained; had the two crystals been their only source, with pure elements left over or the alloy's proportions shifted, the same cells would give −4.38 J/m², or less if those elements reacted in turn", "in cell 1 the thin contact has sheared, changed its structure or lost its order, as most atoms in its middle have left its crystal's sites, and the interface energy includes what that gained", "the builds before hold a lanthanide's 4f shell in the core by pslibrary's PAW files with an added f projector; that projector was set by agreement with VASP, so a repeat in VASP isn't wholly independent"]}, "run_times": ["structure search with the learned potential PET-MAD, 4 runs (70 to 208 atoms): 238 to 868 s each on 16 vCPUs (AMD EPYC, Intel Xeon).", "r²SCAN relaxation in our DFT code (70 atoms): 60 s on 16 vCPUs (AMD EPYC).", "r²SCAN single point in our DFT code (70 atoms): 151 s on 16 vCPUs (AMD EPYC).", "r²SCAN relaxation of the bulk contact, strained and unstrained, in our DFT code (2 atoms): 104 s on 4 vCPUs (Intel Xeon)."]}